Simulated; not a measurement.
{"formula": "HoHS", "space_group": "P-6m2", "property": "electric field gradients and quadrupole couplings", "method": {"name": "r²SCAN", "program": "our DFT code", "known_error": "In our tests on 74 crystals, 83 quadrupole couplings of various elements lay typically 10% from the measured ones, and within 25% four times in five, though small ones can be far off."}, "notes": ["The gradients are for atoms at rest. Vzz is the tensor's principal value of largest size. A coupling is the size of eQVzz/h, for the isotope's tabulated quadrupole moment Q (Stone, IAEA, INDC(NDS)-0833, 2021).", "Our tests had no ²H.", "Any hyperfine field from the 4f moments of Ho is left out.", "The remaining notes are on the crystal's structure and ground state.", "Ho is calculated as trivalent, with its 4f electrons held in the core, so their moment and levels are left out. Its PAW file is pslibrary's, regenerated with an added f projector that was set by agreement with VASP.", "The gap in r²SCAN is usually too narrow, but the 4f levels that are left out, above all Pr's and Tb's, can really lie inside a wide gap, and make the real one narrower still."], "values": {"sites": {"Ho": {"Vzz_1e21_V_per_m2": null}, "H": {"Vzz_1e21_V_per_m2": -0.58, "asymmetry": 0.0, "isotope": "2H", "quadrupole_coupling_size_MHz": 0.04, "highest_NQR_line_MHz": 0.03}, "S": {"Vzz_1e21_V_per_m2": 1.68, "asymmetry": 0.0, "Vzz_axis": "along c", "isotope": "33S", "quadrupole_coupling_size_MHz": 2.81, "highest_NQR_line_MHz": 1.41}}}, "structure": {"cell": {"a": 3.71, "c": 3.718}, "sites": [["Ho", "1a", 0, 0, 0], ["H", "1c", "1/3", "2/3", 0], ["S", "1f", "2/3", "1/3", 0.5]], "relaxed_in": "r²SCAN", "starting_structure": "a calculated one, made by putting other elements into a structure from the Materials Project or the Crystallography Open Database and relaxing it with the learned potential PET-OMat"}, "ground_state": {"method": "r²SCAN", "program": "our DFT code", "energy_above_hull_meV_per_atom": 0, "magnetic_order_without_4f_moments": "none"}, "notes_on_the_results": {"notes": ["In 10²¹ V/m², Vzz comes out as +8.16 (asymmetry 0.00) at Ho. That isn't given as a value, since the 4f electrons are frozen as a round shell, which leaves out their own gradient.", "By Löwdin's projections, S's p orbital along the axis of Vzz holds 1.54 electrons, and the two across it 1.58 each on average. These counts move charge from anions to cations, so they compare only between sites with like neighbours, and to about 0.03 electron. In our tests an imbalance of under 0.2 electron followed the gradient poorly."]}, "run_times": {"this_property": ["Our DFT code, r²SCAN single point with electric field gradients (3 atoms, 10×10×10 k-mesh): 6 s on 4 vCPUs (Intel Xeon).", "Our DFT code, r²SCAN single point (3 atoms, 10×10×10 k-mesh): 6 s on 4 vCPUs (Intel Xeon).", "Together these used 48 vCPU-seconds."]}}